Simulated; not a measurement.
{"reaction": "Sr(OtBu)2 → Sr(OtBu) + OtBu", "what": "Loss of OtBu from bis(tert-butoxo)strontium as a radical, in the gas", "ligands": {"OtBu": "tert-butoxo"}, "about": "Each species is calculated as one uncharged molecule in vacuum, in its lowest form found, whatever its form in a real solid, liquid or vapour. Molecules are chosen to fill series, and some have never been made.", "series": ["Loss of OtBu from M(OtBu)2 as a radical, in the gas", "Loss of X from SrX2 as a radical, in the gas"], "method": {"program": "The DFT code, in Gaussian basis sets, with all electrons and scalar relativity (X2C).", "structures": "Shapes, conformers and spins were searched with the learned potential OrbMol-v2. The lowest few of each spin were then relaxed in PBE0-D3(BJ), which also gave the harmonic vibrations. That used x2c-TZVPPall on C and H, and the energies' basis on other atoms.", "energies": "Single points on those structures, each with a search for lower electronic states, in x2c-TZVPPall (quadruple zeta from K on) with added diffuse functions, and with no counterpoise correction. Open shells are unrestricted, and so is a singlet where that lowers it. Each species has the spin that is lowest in ωB97M-V, which is the main method. ωB97M(2) is a double hybrid.", "CCSD(T)": "On restricted Hartree–Fock orbitals, in x2c-TZVPPall, plus MP2's change on going to x2c-QZVPPall with added diffuse functions. Hf to Hg instead have cc-pwCVTZ-PP and cc-pwCVQZ-PP, with core potentials. The valence is correlated, with any shells just under it, and the rest is frozen. It isn't extrapolated to a complete basis.", "thermal_terms": "An ideal gas at 1 bar, of rigid rotors with PBE0-D3(BJ)'s unscaled harmonic vibrations. The entropy of modes under about 100 cm⁻¹ is damped by Grimme's formula. Only one conformer counts, so entropies and free energies of floppy molecules are rough. All the methods share these terms, and the spin–orbit shift.", "charges_and_bond_orders": "Intrinsic charges and spin populations come from the DFT code's own form of intrinsic atomic orbitals, and bond orders are Wiberg–Mayer indices in similar orbitals.", "spin_orbit_coupling": "Its shift is that of self-consistent two-component PBE0, in a triple-zeta basis with spin–orbit core potentials on heavy atoms. A light degenerate radical has its first-order lowering instead, and a free F, Cl or Br atom has its hydride's shift plus that lowering (an atom's from the DFT code's built-in PBE atom)."}, "check_against_measurements": "This reaction counts as unchecked, as the check had too few cases like it. On 36 measured main-group bond enthalpies (nearly all to H, halogens or alkyls, and none of them to Ga or In), ωB97M-V is off by a mean of 10 kJ/mol (3.1%), and passes the marks that were set beforehand.", "check_of_the_search": "Of 139 random reactions that were searched again, with 2.5 times the effort and other random starts, 0 of 263 species and 2 of 32 saddles came out over 4 kJ/mol lower. The largest fall in a barrier was 41 kJ/mol (13%). The reaction enthalpies moved by a mean of 0.1 kJ/mol (0.04%). That leaves out 1 whose repeat hadn't ended.", "products_less_reactants": {"enthalpy_at_298_K_kJ_per_mol": {"ωB97M-V": 390.8, "PBE0-D3(BJ)": 363.6, "r²SCAN-D4": 367.4, "ωB97M(2)": 381.4, "CCSD(T)": 395.0}, "agreement": "The 5 values agree on its sign. They span 31 kJ/mol, or 8% of ωB97M-V's.", "its_parts_kJ_per_mol": {"ωB97M-V electronic energy": 397.3, "spin–orbit shift": -0.8, "PBE0-D3(BJ) zero-point energy": -4.6, "heating to 298 K": -1.1}, "PBE0-D3(BJ)_entropy_at_298_K_J_per_mol_K": 147, "ωB97M-V_Gibbs_energy_at_1_bar_kJ_per_mol": {"298 K": 347, "500 K": 314, "700 K": 280}, "D3(BJ)_dispersion's_part_of_PBE0's_value_kJ_per_mol": 3.8}, "the_broken_bond_in_PBE0-D3(BJ)": {"ligand": "OtBu", "distances_Å": {"Sr–O": 2.152}, "bond_order": 0.33, "relaxed_force_constant_N_per_m": 201, "ligand's_intrinsic_charge_e": -0.96, "ligand's_Bader_charge_e": -0.82, "electronic_energy_to_part_the_unrelaxed_fragments_kJ_per_mol": 378, "their_relaxation_afterwards_kJ_per_mol": {"the rest": -3, "the ligand": -6}}, "ceilings_on_the_rate": {"method": "A rough ceiling, as no path was searched: the equilibrium constant, times the rate at which the two products would rejoin if every collision of hard spheres 5 Å across did so, and at most kT/h. A barrier to rejoining, a change of spin or the need to line up makes the real rate lower, perhaps by powers of ten. It's the forward rate alone, in the high-pressure limit, so a small molecule at a reactor's pressure can be far slower, and a surface far faster. The rates aren't checked against measurements, and an error of 10 kJ/mol changes one 8-fold at 300 °C. The methods share their entropies, whose error can be tenfold too, and isn't in the spread.", "200 °C": {"log10_of_the_rate_per_s": {"ωB97M-V": -25.4, "PBE0-D3(BJ)": -22.4, "r²SCAN-D4": -22.8, "ωB97M(2)": -24.3, "CCSD(T)": -25.9}, "spread_across_methods_in_powers_of_ten": 3.5, "in_ωB97M-V": {"set_by": "the products' parting", "ΔH_kJ_per_mol": 389, "log10_of_the_prefactor_of_exp(−ΔH/RT)_per_s": 17.5}}, "300 °C": {"log10_of_the_rate_per_s": {"ωB97M-V": -17.8, "PBE0-D3(BJ)": -15.3, "r²SCAN-D4": -15.6, "ωB97M(2)": -16.9, "CCSD(T)": -18.2}, "spread_across_methods_in_powers_of_ten": 2.9, "in_ωB97M-V": {"set_by": "the products' parting", "ΔH_kJ_per_mol": 387, "log10_of_the_prefactor_of_exp(−ΔH/RT)_per_s": 17.5}}, "400 °C": {"log10_of_the_rate_per_s": {"ωB97M-V": -12.4, "PBE0-D3(BJ)": -10.3, "r²SCAN-D4": -10.6, "ωB97M(2)": -11.7, "CCSD(T)": -12.8}, "spread_across_methods_in_powers_of_ten": 2.4, "in_ωB97M-V": {"set_by": "the products' parting", "ΔH_kJ_per_mol": 386, "log10_of_the_prefactor_of_exp(−ΔH/RT)_per_s": 17.5}}}, "species": [{"species": "Sr(OtBu)2", "name": "bis(tert-butoxo)strontium", "formula": "C8H18O2Sr", "spin": "singlet", "starts_relaxed": {"by the learned potential": 32, "by DFT, until clearly higher": 3}, "in_PBE0-D3(BJ)": {"bonds_to_the_centre": [{"ligand": "OtBu", "count": 2, "distances_Å": {"Sr–O": 2.152}, "bond_order": 0.33, "relaxed_force_constant_N_per_m": 201, "ligand's_intrinsic_charge_e": -0.96}], "angles_degrees": {"O–Sr–O": [138]}, "centre's_charge_e": {"intrinsic": 1.92, "Bader": 1.65}, "dipole_moment_D": 4.19, "highest_filled_level_eV": -6.32, "orbital_gap_eV": 4.92, "zero_point_energy_kJ_per_mol": 652.4, "entropy_at_298_K_J_per_mol_K": 545, "strongest_harmonic_infrared_bands_[cm⁻¹,km/mol]": [[1034, 338], [1243, 428], [3031, 161], [3116, 175], [3118, 286]], "atoms_Å": "Sr 0.000 0.000 0.000; C 2.916 -3.128 0.649; C 1.438 -3.054 1.035; C 1.310 -3.064 2.559; C 0.702 -4.263 0.456; O 0.885 -1.890 0.527; H 3.394 -4.036 1.026; H 3.448 -2.265 1.055; H 3.015 -3.112 -0.439; H 1.736 -3.969 3.001; H 0.257 -3.005 2.844; H 1.827 -2.199 2.981; H -0.356 -4.216 0.723; H 1.108 -5.208 0.827; H 0.781 -4.258 -0.634; C -0.099 3.112 2.858; C -1.161 2.807 1.801; C -2.471 2.426 2.491; C -1.386 4.046 0.934; O -0.735 1.757 1.002; H -0.395 3.937 3.511; H 0.073 2.228 3.476; H 0.842 3.379 2.372; H -3.232 2.198 1.742; H -2.846 3.229 3.131; H -2.320 1.537 3.108; H -0.455 4.321 0.431; H -2.137 3.834 0.170; H -1.725 4.903 1.522"}}, {"species": "Sr(OtBu)", "name": "(tert-butoxo)strontium", "formula": "C4H9OSr", "spin": "doublet", "⟨S²⟩_in_ωB97M-V": 0.75, "starts_relaxed": {"by the learned potential": 24, "by DFT, until clearly higher": 1}, "in_PBE0-D3(BJ)": {"bonds_to_the_centre": [{"ligand": "OtBu", "count": 1, "distances_Å": {"Sr–O": 2.096}, "bond_order": 0.35, "relaxed_force_constant_N_per_m": 245, "ligand's_intrinsic_charge_e": -0.98}], "centre's_charge_e": {"intrinsic": 0.98, "Bader": 0.81}, "centre's_intrinsic_spin_population": 0.97, "dipole_moment_D": 1.72, "highest_filled_level_eV": -3.69, "orbital_gap_eV": 2.04, "zero_point_energy_kJ_per_mol": 326.6, "entropy_at_298_K_J_per_mol_K": 369, "strongest_harmonic_infrared_bands_[cm⁻¹,km/mol]": [[1039, 165], [1246, 274], [1377, 53], [3035, 51], [3122, 196]], "atoms_Å": "Sr 0.000 0.000 0.000; C 1.374 -3.089 2.568; C 0.974 -1.656 2.913; C -0.192 -1.670 3.898; C 2.163 -0.926 3.534; O 0.585 -0.994 1.750; H 0.530 -3.611 2.112; H 2.200 -3.083 1.854; H 1.687 -3.647 3.454; H -0.490 -0.647 4.138; H -1.049 -2.181 3.453; H 0.069 -2.181 4.828; H 2.996 -0.902 2.828; H 2.502 -1.412 4.452; H 1.885 0.103 3.771"}}, {"species": "OtBu", "name": "tert-butoxyl radical", "formula": "C4H9O", "smiles": "CC(C)(C)[O]", "spin": "doublet", "⟨S²⟩_in_ωB97M-V": 0.754}], "run_times": ["search over shapes, conformers and spins, with the learned potential OrbMol-v2, 3 runs (14 to 29 atoms): 17 to 115 s each on 4 vCPUs (AMD EPYC, Intel Xeon).", "PBE0-D3(BJ) relaxations and vibrations, in the DFT code (29 atoms): 317 s on 16 vCPUs (AMD EPYC).", "single points in four functionals, with PBE0's charges and bond orders, in the DFT code (29 atoms): 202 s on 16 vCPUs (AMD EPYC).", "PBE0-D3(BJ) relaxations and vibrations, in the DFT code (15 atoms): 237 s on 8 vCPUs (AMD EPYC).", "single points in four functionals, with PBE0's charges and bond orders, in the DFT code (15 atoms): 298 s on 8 vCPUs (AMD EPYC).", "PBE0-D3(BJ) relaxations and vibrations, in the DFT code (14 atoms): 50 s on 4 vCPUs (AMD EPYC).", "single points in four functionals, with PBE0's charges and bond orders, in the DFT code (14 atoms): 85 s on 4 vCPUs (AMD EPYC).", "PBE0 single points without and with spin–orbit coupling, in the DFT code (29 atoms): 33 s on 8 vCPUs (AMD EPYC).", "CCSD(T) in a triple-zeta basis, and MP2 in a quadruple-zeta one, in the DFT code (29 atoms): 39 s on one H200.", "PBE0 single points without and with spin–orbit coupling, in the DFT code, 2 runs (14 to 15 atoms): 50 to 151 s each on 4 vCPUs (AMD EPYC).", "CCSD(T) in a triple-zeta basis, and MP2 in a quadruple-zeta one, in the DFT code, in which at least one calculation stopped for want of memory (15 atoms): 191 s on 16 vCPUs (AMD EPYC).", "CCSD(T) in a triple-zeta basis, and MP2 in a quadruple-zeta one, in the DFT code (15 atoms): 695 s on 32 vCPUs (AMD EPYC).", "CCSD(T) in a triple-zeta basis, and MP2 in a quadruple-zeta one, in the DFT code (14 atoms): 158 s on 16 vCPUs (AMD EPYC).", "PBE0-D3(BJ) single points of the two unrelaxed fragments, in the DFT code (15 atoms): 26 s on 8 vCPUs (AMD EPYC)."]}